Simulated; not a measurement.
{"formula": "Y2TiIr4Si3", "space_group": "P-4m2", "property": "Bader charges", "method": {"name": "r²SCAN, with Bader's analysis of the density", "program": "our DFT code", "known_error": "In our tests on over 100 crystals, our DFT code's and VASP's mean charges of an element differed by 0.01 e in the median, and by about 0.3 e at most, in perchlorates, where our DFT code's match a calculation with all the electrons."}, "notes": ["Sites are numbered by element in the order of the structure's list, and are given only where an element's atoms differ by 0.05 e or more.", "A Bader charge is not an oxidation state: in a salt it's usually smaller, and in an alloy it also counts how the atoms share the space.", "Our own script averages the atoms' charges, and gives any maximum of the density on a bond between two like atoms of a non-metal or metalloid to those atoms.", "Electrons between the atoms, as in an electride, count as an atom's unless the density has a maximum there.", "The values leave out spin–orbit coupling."], "values": {"mean_charges_e": {"Y": 1.8, "Ti": 1.41, "Ir": -1.87, "Si": 0.81}, "charges_of_unlike_sites_e": {"Ir1": -1.56, "Ir2": -1.61, "Ir3": -2.15, "Si1": 0.39, "Si2": 1.03}, "mean_basin_volumes_Å3": {"Y": 14.5, "Ti": 10.0, "Ir": 23.9, "Si": 11.9}}, "structure": {"cell": {"a": 4.052, "c": 10.37}, "sites": [["Y", "2g", 0, 0.5, 0.2595], ["Ti", "1a", 0, 0, 0], ["Ir", "1c", 0.5, 0.5, 0.5], ["Ir", "1d", 0, 0, 0.5], ["Ir", "2g", 0, 0.5, 0.8569], ["Si", "1b", 0.5, 0.5, 0], ["Si", "2g", 0, 0.5, 0.6256]], "relaxed_in": "r²SCAN", "starting_structure": "a calculated one from the Alexandria database"}, "ground_state": {"method": "r²SCAN", "program": "our DFT code", "energy_above_hull_meV_per_atom": 0, "magnetic_order": "none"}, "run_times": {"this_property": ["Our DFT code, r²SCAN single point with Bader charges (10 atoms, 576 k-points): 60 s on 4 vCPUs (AMD EPYC)."]}}